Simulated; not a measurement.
{"formula": "Ra2GdAmO6", "space_group": "Fm-3m", "property": "band gap", "method": {"name": "HSE06, without phonons or spin–orbit coupling", "program": "our DFT code", "known_error": "We have no test on such magnets, and in our tests on four magnetic dioxides of actinides HSE06 missed the measured gap by 0.3 eV on average."}, "notes": ["Whether the gap is direct is judged in the zone of the magnetic cell, which is twice as large as the crystal's primitive cell and folds its bands.", "With americium this gap may depend on the code: in our one test, of its diiodide, VASP's was 0.4 eV narrower than our DFT code's.", "Spin–orbit coupling, which is left out, splits a partly filled f shell, and may change this gap markedly.", "The remaining notes are on the crystal's structure and ground state.", "Nearly all the compounds of Am and Ra from which the hull is built are copies of like elements' compounds, so a missing competing phase is likelier than usual.", "A partly filled 5f shell has several states in r²SCAN, and a calculation can end in one that is up to 0.1 eV per atom above the lowest, with another gap and another ranking of the magnetic orders. In our tests against measurement, r²SCAN bound trivalent americium too weakly, by about 0.8 eV for each Am atom, and tetravalent by 0.4. So it can make americium divalent where it really isn't.", "r²SCAN puts the filled 5f levels of americium too high and the empty ones too low, so the real gap may be much wider than r²SCAN's, as it was by 1.5 to 2 eV in our tests of three dioxides.", "r²SCAN can choose the wrong magnetic order, or give one to a crystal that really has none."], "caution": "The crystal's structure or ground state is in some doubt; see the notes after the results.", "structure": {"cell": {"a": 8.803}, "sites": [["Ra", "8c", 0.25, 0.25, 0.25], ["Gd", "4a", 0, 0, 0], ["Am", "4b", 0.5, 0.5, 0.5], ["O", "24e", 0.2579, 0, 0]], "relaxed_in": "r²SCAN", "starting_structure": "a guess, made by putting other elements into another crystal's structure, with its cell estimated from like compounds, by learned potentials and a fit to DFT's volumes"}, "values": {"band_gap_eV": 3.26, "gap_type": "indirect", "least_direct_gap_eV": 3.29, "band_gap_with_spin_orbit_eV": null}, "ground_state": {"method": "r²SCAN", "program": "our DFT code", "energy_above_hull_meV_per_atom": 0, "band_gap_eV": 1.69, "band_gap_with_spin_orbit_eV": 1.39, "magnetic_order": "antiferromagnetic"}, "notes_on_the_results": {"notes": ["HSE06 with spin–orbit coupling isn't set up here for magnets. The change that the coupling makes in r²SCAN would leave a gap of 2.95 eV, but what it does to this partly filled shell there needn't hold in HSE06.", "The remaining notes are on the crystal's structure and ground state.", "The ground state's moments on americium are the spins alone, without the orbital moments that spin–orbit coupling brings. The real moments on americium, and their order, may be quite different, or they may vanish."]}, "run_times": {"this_property": ["Our DFT code, HSE06 single point with band energies, 2 runs (20 atoms, 16 k-points, bands at 3 k-points, spin-polarised): 7.7 to 9.3 min each on 32 vCPUs (Intel Xeon).", "Our DFT code, PBEsol+U single point, 2 runs (20 atoms, 16 k-points, spin-polarised): 23 to 25 s each on 4 vCPUs (Intel Xeon).", "Our DFT code, PBEsol+U search for the lowest filling of the orbitals (20 atoms, 16 k-points, spin-polarised, light settings): 1.8 min on 4 vCPUs (Intel Xeon).", "Together these used 9.2 vCPU-hours."]}}